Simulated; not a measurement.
{"formula": "CaGeO3", "space_group": "P-1", "property": "band gap under pressure", "method": {"name": "r²SCAN, from cells of slightly less and more volume with the shape and atoms relaxed, at 0 K", "program": "dft", "known_error": "In our tests of r²SCAN on nine mostly stiff crystals without moments, the gap's dE/d ln V was on average 1.0 eV from the measured one and its dE/dP 7 meV per GPa, though a soft crystal's error per GPa can be many times that."}, "notes": ["The remaining notes are on the crystal's structure and ground state.", "A real form can lie above another if it is made at high pressure or temperature. DFT can also misrank two forms, as r²SCAN puts rutile above anatase, and hcp Co above bcc.", "The gap in r²SCAN is typically 20 to 30% too narrow, by our tests."], "structure": {"cell": {"a": 7.301, "b": 7.543, "c": 8.135, "alpha": 103.48, "beta": 94.7, "gamma": 90.12}, "sites": [["Ca", "2i", 0.0305, 0.2536, 0.0123], ["Ca", "2i", 0.2586, 0.9269, 0.7078], ["Ca", "2i", 0.2614, 0.4261, 0.7085], ["Ge", "2i", 0.222, 0.5558, 0.3223], ["Ge", "2i", 0.225, 0.1063, 0.3184], ["Ge", "2i", 0.4464, 0.7739, 0.0947], ["O", "2i", 0.0259, 0.5736, 0.192], ["O", "2i", 0.0278, 0.0238, 0.1884], ["O", "2i", 0.2252, 0.6373, 0.538], ["O", "2i", 0.2306, 0.1268, 0.5321], ["O", "2i", 0.2589, 0.3197, 0.2707], ["O", "2i", 0.289, 0.7257, 0.9195], ["O", "2i", 0.3167, 0.2291, 0.9039], ["O", "2i", 0.4185, 0.6295, 0.2387], ["O", "2i", 0.421, 0.9971, 0.2261]], "relaxed_in": "r²SCAN", "starting_structure": "a measured one from the Crystallography Open Database"}, "values": {"gap_slope_with_pressure_meV_per_GPa": 35.7, "gap_slope_with_log_volume_eV": -3.08, "least_direct_gap_slope_with_log_volume_eV": -3.63, "hydrostatic_bulk_modulus_GPa": 86.3}, "measured": ["Measured: bulk modulus 82 GPa (wollastonite)."], "ground_state": {"method": "r²SCAN", "program": "dft", "energy_above_hull_meV_per_atom": 12, "band_gap_eV": 4.28, "magnetic_order": "none"}, "notes_on_the_results": {"notes": ["With 2% less and more volume (steps of 0.02 in ln V), and the shape and atoms relaxed, the pressure changes by +1.77 and −1.68 GPa, which is a bulk modulus of 86.3 GPa. Each 1% of volume changes a by 0.32%, b by 0.30% and c by 0.40%, and the angles too.", "The r²SCAN gap changes by +61 meV when squeezed and by −62 meV when stretched, so dE/d ln V is −3.08 eV and dE/dP is 35.7 meV per GPa.", "The least direct gap changes by +71 meV when squeezed and by −75 meV when stretched, so its dE/d ln V is −3.63 eV and its dE/dP is 42.1 meV per GPa.", "The remaining notes are on the crystal's structure and ground state.", "The crystal lies 12 meV per atom above another structure of this formula, one from the Materials Project in space group I4_1/a."]}, "run_times": {"this_property": ["r²SCAN relaxation in a fixed cell, 11 runs (30 atoms, 96 k-points): from 59 s (5 steps) to 3.8 min (6 steps) on 16 vCPUs, summing to 23 min.", "r²SCAN single point with band energies, 3 runs (30 atoms, bands at 45 k-points): from 14 s to 15 s (both of those: 24 k-points) on 16 vCPUs (AMD EPYC), summing to 43 s.", "Together these used 6.3 vCPU-hours."]}}